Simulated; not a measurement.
{"formula": "Fe3Ni", "space_group": "I4/mmm", "property": "magnetic ground state among collinear orders", "method": {"name": "r²SCAN", "program": "dft", "known_error": "On metals of V to Ni other than oxides and halides in our tests, it told rightly whether a magnet has a net moment or is an antiferromagnet in 82 of 96, made strong magnets' net moments 14% too large on average, and gave moments to 13 of 22 that have no magnetic order. Its competing phases and elements may have used any of our builds. Put on one zero, their energies agreed within 0.13 meV per atom in nine of ten, but about one magnetic run in fifty ended in another state."}, "notes": ["The moments are spins alone, and a site's is that within a sphere whose radius is about 0.4 of its atom's shortest bond.", "A label such as Fe1 counts that element's sites, in the structure's order.", "Moments that are too large can reverse the polarisation's sign, as they do in iron.", "r²SCAN puts the magnetic metals Cr, Fe and Co too low in energy beside many of their compounds, so one that has been made can seem unstable, most of all where that element is among its competing phases.", "In our tests r²SCAN made most magnetic metals' net moments too large, a few by over half. A weak moment can be several times too large, and even a large one may not be real."], "caution": "Some of these results are doubtful; see the notes after them.", "values": {"magnetic_order": "ferromagnetic", "kind_of_order_is_decided_in_this_method": true, "net_moment_μB_per_formula_unit": 9.2, "magnetisation_T": 2.3, "site_moments_μB": {"Fe1": 3.04, "Fe2": 2.88, "Ni": 0.84}, "spin_polarisation_at_fermi_level_percent": -49, "list_of_orders": [{"order": "parallel spins", "energy_meV_per_magnetic_atom": 0}, {"order": "spins opposed in none of the Fe2–Fe2 pairs at 2.45 Å and half of the Fe1–Fe2 pairs at 2.60 Å", "energy_meV_per_magnetic_atom": 145}, {"order": "spins opposed in 1/4 of the Fe2–Fe2 pairs at 2.45 Å and 1/4 of the Fe1–Fe2 pairs at 2.60 Å", "energy_meV_per_magnetic_atom": 162}, {"order": "spins opposed in all of the Fe2–Fe2 pairs at 2.45 Å and half of the Fe1–Fe2 pairs at 2.60 Å", "energy_meV_per_magnetic_atom": 298}]}, "structure": {"cell": {"a": 3.46, "c": 7.806}, "sites": [["Fe", "2a", 0, 0, 0], ["Fe", "4d", 0, 0.5, 0.25], ["Ni", "2b", 0, 0, 0.5]], "relaxed_in": "r²SCAN", "starting_structure": "a calculated one from the Alexandria database"}, "ground_state": {"method": "r²SCAN", "program": "dft", "energy_above_hull_meV_per_atom": 61}, "notes_on_the_results": {"notes": ["By their coarse meshes of k-points, the list's energies can be several meV off.", "The polarisation is averaged over about 0.1 eV, and is negative since it favours the minority spin.", "Another structure of this formula, one built by analogy with a form of Fe₃Co, in space group P4/mmm, lies 37 meV per atom below the crystal.", "This is the lowest state found from 12 collinear starts. The list's distances and energies, per Fe or Ni atom, are from rougher runs with fewer k-points, on the structure relaxed from parallel spins. With the two compared states relaxed and with the full k-points, the best other state lies 139 meV per Fe or Ni atom higher. The list leaves out further states, from +185 up."]}}